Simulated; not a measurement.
{"formula": "MgAl2S4", "space_group": "Pnma", "property": "point defect", "of": {"defect": "Mg on Al's site", "site": ["Al", "4a", 0, 0, 0]}, "method": {"name": "DD-RSH-CAM supercell at one k-point, with the atoms held where r²SCAN left them after a search in PBEsol, and corrected for its size", "program": "VASP 6.6.1, with our DFT code for the band gap and the permittivities, and pydefect 0.10.1 for the correction", "known_error": "This sort of defect wasn't checked systematically, but donors' levels deeper than 0.1 eV were 0.4 eV from measured ones on average, and anion vacancies' 0.2 eV."}, "notes": ["Charges from +1 to −1 were calculated, in a supercell of 112 atoms whose images lie 13.9 Å apart. There, at one mean-value k-point, away from Γ, VASP relaxed nine defect structures with PBEsol, and then, with r²SCAN, the best at each charge that the defect held. A relaxation stops, often at its first step in the second functional, once it is predicted to gain under 4 meV more in the first or 8 meV in the second, and that gain is counted. One that runs out of steps may have up to 50 meV left. The size correction (after Kumagai and Oba) uses a static permittivity of 9.3 to 10.1 by axis. Of two sites it is on the one that is lowest at a charge of −1, by 0.57 eV in PBEsol. Its other charges were started only there, and on another site its levels may differ.", "Only the nearest neighbours are listed, so longer bonds may be left out.", "The remaining notes are on the crystal's structure and ground state.", "The gap in r²SCAN is typically 20 to 30% too narrow, by our tests."], "caution": "The crystal's structure or ground state is in some doubt; see the notes after the results.", "values": {"host_band_gap_eV": 4.73, "stable_charges": [0, -1], "further_charges_may_be_stable": true, "transition_levels": [{"charges": "0/-1", "above_valence_band_eV": 0.77, "below_conduction_band_eV": 3.96}]}, "structure": {"cell": {"a": 12.549, "b": 7.234, "c": 5.925}, "sites": [["Mg", "4c", 0.2347, 0.25, 0.4979], ["Al", "4a", 0, 0, 0], ["Al", "4c", 0.4149, 0.25, 0.91], ["S", "4c", 0.0739, 0.25, 0.7711], ["S", "4c", 0.4158, 0.25, 0.2868], ["S", "8d", 0.158, 0.5048, 0.2396]], "relaxed_in": "r²SCAN", "starting_structure": "a measured one from the Crystallography Open Database"}, "ground_state": {"method": "r²SCAN", "program": "our DFT code", "energy_above_hull_meV_per_atom": 0, "magnetic_order": "none"}, "notes_on_the_results": {"notes": ["VASP then ran DD-RSH-CAM on three of the defect's structures and on the perfect cell, with the atoms held. Those are the states that were stable in r²SCAN or might become so, and the hybrid hasn't tested any other charge. The valence-band top is the perfect cell's highest level, moved by r²SCAN's step from its k-point to the true top, and the gap of 4.7 eV is DD-RSH-CAM's by our DFT code. DD-RSH-CAM's share of exact exchange falls from 100% at short range to 20% at long range, which is the inverse of the crystal's electronic permittivity, and is half way between at 0.4 Å.", "As the Fermi level rises through the gap, the defect's charge goes from 0 to −1. (0/−1) lies 0.77 eV above the valence-band top and 3.96 eV below the conduction-band bottom. No positive state was found to be stable in the gap (but no starting structure put a second hole into the first one's distortion).", "Counting from the valence-band top, the study from r²SCAN's energies, in HSE06's gap of 4.1 eV, has (0/−1) at 0.77 eV. That puts (0/−1) 3.29 eV below HSE06's conduction-band bottom. That study's energy at a charge of 0 isn't plain r²SCAN's, whose self-interaction tends to spread a carrier. The trapped hole's energy is taken from its orbital, as calculated in the same structure without that carrier.", "At a charge of −1, it has 6 S at 2.55 to 2.58 Å, where Al had 6 S at 2.44 Å. At a charge of 0, with one unpaired electron and 66% of the atoms' spin on one S, it has 5 S at 2.44 to 2.55 Å, where Al had 6 S at 2.44 Å (of which 1 S is now 3.03 Å away), and lies 0.3 Å off the site.", "With self-interaction taken out, the study in r²SCAN traps a hole 0.77 eV from the valence-band top, at a charge of 0. Methods can differ by half an eV or more on such a carrier, even on one structure.", "The remaining notes are on the crystal's structure and ground state.", "Only estimates put some other structures of this formula higher, so one may still be lower. They rest on stored DFT results in ABINIT's r²SCAN, shifted by a fit to the scale of our DFT code's r²SCAN. Only the shift depends on structures that a learned potential relaxed."]}, "run_times": {"this_property": ["Our DFT code, r²SCAN DFPT permittivity and Born charges with their ground state (28 atoms, 16 k-points, further k-points of its own for the field's response): 2.2 min on 4 vCPUs (Intel Xeon Platinum 8488C).", "Our DFT code, RPA@r²SCAN dielectric matrix at one q-point with its ground state (28 atoms, 2 k-points, 2,244 empty bands, 100 eV screening cutoff): 2.1 min on 16 vCPUs (AMD EPYC).", "Our DFT code, DD-RSH-CAM single point (28 atoms, 18 k-points): 1.8 min on 16 vCPUs (AMD EPYC).", "Our DFT code, DD-RSH-CAM's screened stand-in single point with band energies (28 atoms, 18 k-points, bands at 4 k-points): 3.3 min on 16 vCPUs (AMD EPYC).", "Our DFT code, r²SCAN single point (28 atoms, 16 k-points): 13 s on 4 vCPUs (AMD EPYC).", "Our DFT code, HSE06 single point with band energies (28 atoms, 18 k-points, bands at 4 k-points): 3.2 min on 16 vCPUs (AMD EPYC).", "Our DFT code, r²SCAN single point with band energies (28 atoms, 40 k-points, bands at 4 k-points): 18 s on 4 vCPUs (AMD EPYC).", "Our DFT code, r²SCAN DFPT Γ-point phonons, permittivity and Born charges with their ground state (28 atoms, 16 k-points, further k-points of its own for the field's response): 67 s on 16 vCPUs (AMD EPYC).", "pydefect, finite-size charge corrections, 18 runs: 2 to 4 s each on 4 vCPUs, summing to 46 s.", "Its runs, timed or not, include those on the perfect crystal, and the semilocal search for the defect's structures."]}}